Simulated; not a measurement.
{"material": "amorphous Al₀.₉Ba₀.₁O₁.₄₅ on GaSb", "family": "amorphous insulators on silicon, germanium and other cubic channels", "design": {"channel": "GaSb", "host": "Al", "guest": "Ba", "share": 0.1, "nitrogen": 0}, "what": "one cell of amorphous Al₀.₉Ba₀.₁O₁.₄₅", "formula": "Al44Ba5O71", "method": "Quenched from the melt with the learned potential PET-MAD, which also gave the vibrations, and relaxed with its cell in r²SCAN (our DFT code). The gap with vibrations is from one snapshot, so its difference from the gap at rest is noisy. A gap is at Γ. It passes over one filled level for every 20 anions, and up to as many empty ones that are spread over fewer than ten atoms. Our DFT code is version 0.2.0, and VASP is version 6.6.1, in our patched build r10. PET-MAD gives forces in two ways, as the gradient of its energy and by a quicker direct prediction, which needn't agree with it. This cell was quenched with the gradient, and the glasses in the method's own check against measurements with the direct forces. The optical permittivity is from r²SCAN in VASP.", "check_against_measurements": {"summary": "This method failed its check, against internal photoemission from one group on 12 channels and photoemission from seven groups on silicon. Between channels, a change in the insulator's conduction edge over the channel's valence edge was 0.68 eV off (root mean square), where 0.5 was allowed and predicting no change gives 0.70. A change of insulator was 0.69 eV off for electrons, against 0.64, and 0.87 for holes, against 0.92. Without silica, both were about twice as far off as predicting no change. Against internal photoemission, the conduction edges of insulators other than silica lay 0.5 eV too low on silicon, on average, and 0.5 eV too high on germanium. Barriers for holes were 0.7 eV too high on average, and Al₂O₃'s and HfO₂'s on silicon 0.9 to 2.3 eV too high. Nine of the alloy channels weren't compared, SiGe among them. The channel's gap, which the barrier for electrons subtracts, is unchecked, as are the density, the permittivity and the bonds.", "properties": {}}, "caveats": ["By our own rule, a cell is partly crystallised if its cations' strongest Bragg peak is over half a perfect crystal's. Glassy ones have 0.15 to 0.4 of it, and some lie between.", "The hybrid's gaps of these glasses can miss those of real films by about 2 eV either way. Silica's is 9.9 eV against a measured 8.9 (Afanas'ev and Stesmans, 2000)."], "quench_ps": 13.8, "partly_crystallised": false, "density_g_cm3": 3.249, "optical_permittivity_zz": 2.69, "gap_ev": {"r2scan": 4.153, "hse06": 5.173, "dielectric_dependent_pbe0": 7.12, "dielectric_dependent_pbe0_with_vibrations": 6.896}, "cations": {"Al": {"anions_around": 4.295, "median_bond_angstrom": 1.789}, "Ba": {"anions_around": 6.4, "median_bond_angstrom": 2.804}}, "largest_force_left_ev_angstrom": 0.04, "structure_from_learned_potential": {"lattice_angstrom": [[11.542, 0.0, 0.0], [0.0, 11.542, 0.0], [0.0, 0.0, 11.542]], "sites_fractional": [["O", 0.1509, 0.985, 0.7304], ["O", 0.5802, 0.5394, 0.0528], ["O", 0.7305, 0.3307, 0.4944], ["O", 0.1853, 0.5266, 0.8197], ["O", 0.8768, 0.919, 0.1123], ["O", 0.6882, 0.3755, 0.2589], ["O", 0.0574, 0.4508, 0.1189], ["Al", 0.9854, 0.2347, 0.4293], ["Ba", 0.7462, 0.5766, 0.8682], ["O", 0.0106, 0.1228, 0.1092], ["O", 0.8012, 0.5675, 0.3091], ["O", 0.4764, 0.0777, 0.792], ["O", 0.9376, 0.7358, 0.4875], ["O", 0.8403, 0.9476, 0.6473], ["Al", 0.8403, 0.607, 0.1635], ["O", 0.3414, 0.921, 0.6135], ["Al", 0.5298, 0.8845, 0.2306], ["Al", 0.2214, 0.7943, 0.1105], ["Ba", 0.4024, 0.5816, 0.3372], ["Al", 0.9492, 0.8493, 0.595], ["O", 0.5257, 0.3202, 0.6299], ["Al", 0.4278, 0.7987, 0.9384], ["Al", 0.7495, 0.3552, 0.1169], ["Al", 0.8118, 0.6973, 0.3995], ["Al", 0.5959, 0.6762, 0.0982], ["Ba", 0.3419, 0.2465, 0.8155], ["Al", 0.4645, 0.9582, 0.7059], ["O", 0.0896, 0.8737, 0.1078], ["O", 0.5002, 0.7275, 0.5949], ["Al", 0.9765, 0.2922, 0.7929], ["Al", 0.5629, 0.2948, 0.2132], ["Al", 0.2283, 0.5246, 0.6731], ["O", 0.1624, 0.1475, 0.9279], ["O", 0.0529, 0.9488, 0.5367], ["Al", 0.9782, 0.4618, 0.9961], ["Ba", 0.6684, 0.1507, 0.8984], ["Al", 0.8546, 0.1066, 0.6572], ["O", 0.0412, 0.8521, 0.3247], ["O", 0.4282, 0.8148, 0.4255], ["O", 0.0875, 0.5828, 0.367], ["Al", 0.8117, 0.41, 0.6002], ["O", 0.3752, 0.3944, 0.0023], ["Al", 0.7682, 0.9293, 0.2324], ["O", 0.7911, 0.0688, 0.2911], ["O", 0.9818, 0.6637, 0.1715], ["Al", 0.0739, 0.9853, 0.3888], ["O", 0.1546, 0.7375, 0.8508], ["O", 0.109, 0.2497, 0.7287], ["O", 0.7174, 0.1649, 0.6774], ["Al", 0.2071, 0.999, 0.5804], ["Al", 0.0788, 0.0933, 0.8158], ["O", 0.9002, 0.2984, 0.3182], ["Al", 0.1228, 0.5658, 0.1886], ["Al", 0.6313, 0.2312, 0.5696], ["O", 0.8775, 0.3838, 0.7309], ["O", 0.5974, 0.9242, 0.6241], ["O", 0.0837, 0.5575, 0.6239], ["O", 0.6831, 0.718, 0.4815], ["Al", 0.9003, 0.1684, 0.2199], ["O", 0.0065, 0.322, 0.9412], ["O", 0.5356, 0.5768, 0.7361], ["Al", 0.1052, 0.2294, 0.0417], ["Al", 0.3458, 0.7737, 0.5565], ["O", 0.9294, 0.1423, 0.7903], ["O", 0.5856, 0.3852, 0.8531], ["O", 0.6496, 0.9262, 0.1331], ["O", 0.451, 0.8309, 0.7924], ["Al", 0.31, 0.3791, 0.1417], ["Al", 0.7167, 0.8854, 0.7232], ["O", 0.0203, 0.1159, 0.3369], ["O", 0.998, 0.774, 0.7181], ["O", 0.0191, 0.9626, 0.8983], ["O", 0.8268, 0.7986, 0.2848], ["O", 0.1893, 0.6492, 0.0647], ["Al", 0.637, 0.6519, 0.6238], ["O", 0.2569, 0.4984, 0.219], ["O", 0.2498, 0.7602, 0.2556], ["Al", 0.3101, 0.8709, 0.3404], ["O", 0.3817, 0.6553, 0.8953], ["Al", 0.0861, 0.7304, 0.4122], ["O", 0.3113, 0.6524, 0.6556], ["O", 0.5622, 0.15, 0.2424], ["Al", 0.5736, 0.8377, 0.4891], ["O", 0.4, 0.955, 0.249], ["O", 0.5701, 0.776, 0.9852], ["O", 0.2256, 0.9829, 0.4065], ["Al", 0.6437, 0.0844, 0.3489], ["O", 0.724, 0.7356, 0.7151], ["Al", 0.0552, 0.6296, 0.7751], ["O", 0.0895, 0.3413, 0.4793], ["O", 0.2741, 0.3941, 0.6214], ["Al", 0.9701, 0.8141, 0.1942], ["O", 0.6063, 0.3145, 0.0651], ["Al", 0.705, 0.8525, 0.0076], ["O", 0.4303, 0.3567, 0.241], ["O", 0.2357, 0.1484, 0.56], ["O", 0.3275, 0.8552, 0.0268], ["O", 0.6256, 0.9246, 0.3547], ["O", 0.2177, 0.2606, 0.1377], ["O", 0.5791, 0.1341, 0.4712], ["O", 0.8159, 0.2251, 0.1053], ["Al", 0.5219, 0.4193, 0.9875], ["Al", 0.176, 0.2811, 0.5951], ["Al", 0.0055, 0.9846, 0.0459], ["Al", 0.0438, 0.4926, 0.4857], ["O", 0.6981, 0.5061, 0.6377], ["Al", 0.5732, 0.4328, 0.7105], ["O", 0.8317, 0.4785, 0.0703], ["O", 0.215, 0.7641, 0.4805], ["Al", 0.7962, 0.4059, 0.3681], ["O", 0.967, 0.5685, 0.8853], ["O", 0.7254, 0.9204, 0.8742], ["Ba", 0.3485, 0.1618, 0.3419], ["Al", 0.4316, 0.6825, 0.7473], ["Al", 0.0896, 0.8641, 0.8071], ["O", 0.751, 0.7069, 0.0778], ["O", 0.9275, 0.1803, 0.5522], ["Al", 0.2357, 0.6279, 0.9231], ["O", 0.5329, 0.7312, 0.2209], ["O", 0.893, 0.4714, 0.4862]]}, "structure_after_r2scan": {"lattice_angstrom": [[11.659, -0.034, 0.17], [-0.034, 11.419, 0.107], [0.17, 0.107, 11.56]], "sites_fractional": [["O", 0.1481, 0.9878, 0.7287], ["O", 0.5834, 0.5391, 0.0465], ["O", 0.7287, 0.3317, 0.4969], ["O", 0.1816, 0.5265, 0.8216], ["O", 0.887, 0.9261, 0.1191], ["O", 0.6882, 0.3744, 0.2626], ["O", 0.0597, 0.4484, 0.1155], ["Al", 0.9866, 0.2371, 0.4288], ["Ba", 0.7504, 0.5757, 0.8655], ["O", 0.0135, 0.1293, 0.1145], ["O", 0.8014, 0.567, 0.3108], ["O", 0.4756, 0.0776, 0.7867], ["O", 0.9366, 0.7343, 0.49], ["O", 0.8386, 0.9492, 0.6457], ["Al", 0.8392, 0.6129, 0.1643], ["O", 0.3399, 0.9197, 0.6133], ["Al", 0.5336, 0.8824, 0.232], ["Al", 0.2241, 0.7982, 0.1101], ["Ba", 0.3959, 0.577, 0.3391], ["Al", 0.946, 0.8478, 0.5967], ["O", 0.5254, 0.3197, 0.6348], ["Al", 0.4267, 0.7983, 0.936], ["Al", 0.7511, 0.3557, 0.1201], ["Al", 0.814, 0.6956, 0.4022], ["Al", 0.5949, 0.674, 0.0981], ["Ba", 0.342, 0.2438, 0.815], ["Al", 0.4637, 0.9582, 0.7011], ["O", 0.0959, 0.8797, 0.1098], ["O", 0.4996, 0.7233, 0.5942], ["Al", 0.9748, 0.2945, 0.7931], ["Al", 0.5631, 0.2962, 0.2175], ["Al", 0.2257, 0.5228, 0.6747], ["O", 0.1561, 0.1468, 0.9288], ["O", 0.0544, 0.9444, 0.538], ["Al", 0.9769, 0.4636, 0.9981], ["Ba", 0.6653, 0.1501, 0.9008], ["Al", 0.8536, 0.1089, 0.6604], ["O", 0.0434, 0.8513, 0.3261], ["O", 0.4284, 0.8121, 0.4254], ["O", 0.0869, 0.5831, 0.3659], ["Al", 0.8115, 0.4066, 0.6011], ["O", 0.3819, 0.392, 0.998], ["Al", 0.7719, 0.9298, 0.23], ["O", 0.79, 0.0689, 0.293], ["O", 0.9816, 0.6652, 0.1699], ["Al", 0.0759, 0.9841, 0.3902], ["O", 0.1525, 0.7395, 0.847], ["O", 0.1069, 0.2484, 0.7282], ["O", 0.7172, 0.1665, 0.6814], ["Al", 0.2071, 0.9977, 0.5789], ["Al", 0.0764, 0.0962, 0.8147], ["O", 0.9009, 0.2995, 0.3191], ["Al", 0.1222, 0.5646, 0.1859], ["Al", 0.6299, 0.2288, 0.5736], ["O", 0.8773, 0.3865, 0.7315], ["O", 0.5964, 0.9225, 0.6196], ["O", 0.0839, 0.5573, 0.625], ["O", 0.6838, 0.716, 0.4819], ["Al", 0.9002, 0.1701, 0.2217], ["O", 0.0056, 0.3249, 0.9394], ["O", 0.5349, 0.5735, 0.7399], ["Al", 0.1051, 0.2366, 0.0409], ["Al", 0.3444, 0.7714, 0.5569], ["O", 0.9267, 0.1432, 0.7915], ["O", 0.5944, 0.3797, 0.8549], ["O", 0.6548, 0.9268, 0.1322], ["O", 0.4544, 0.8293, 0.7896], ["Al", 0.3129, 0.3812, 0.1367], ["Al", 0.7118, 0.8866, 0.7194], ["O", 0.0219, 0.1161, 0.3409], ["O", 0.9945, 0.7743, 0.7207], ["O", 0.0165, 0.9633, 0.9005], ["O", 0.8289, 0.7975, 0.2851], ["O", 0.1877, 0.6537, 0.0636], ["Al", 0.6364, 0.6502, 0.6245], ["O", 0.2555, 0.4979, 0.2144], ["O", 0.2514, 0.7593, 0.2539], ["Al", 0.3123, 0.8662, 0.3397], ["O", 0.3773, 0.6552, 0.8951], ["Al", 0.0885, 0.7299, 0.4135], ["O", 0.3111, 0.6505, 0.6589], ["O", 0.5602, 0.1498, 0.2485], ["Al", 0.5729, 0.8338, 0.4879], ["O", 0.4033, 0.9514, 0.2459], ["O", 0.5648, 0.7776, 0.988], ["O", 0.2263, 0.9778, 0.4055], ["Al", 0.643, 0.0833, 0.3518], ["O", 0.7211, 0.7358, 0.7129], ["Al", 0.0547, 0.6312, 0.7754], ["O", 0.0907, 0.3429, 0.4784], ["O", 0.2722, 0.3934, 0.6201], ["Al", 0.9745, 0.8172, 0.1962], ["O", 0.6108, 0.3143, 0.0694], ["Al", 0.6982, 0.8524, 0.0035], ["O", 0.4298, 0.3586, 0.2362], ["O", 0.2326, 0.1482, 0.5524], ["O", 0.3272, 0.8605, 0.0214], ["O", 0.6243, 0.9218, 0.3541], ["O", 0.2211, 0.2613, 0.1309], ["O", 0.5833, 0.1301, 0.4773], ["O", 0.8188, 0.2267, 0.1074], ["Al", 0.5277, 0.4157, 0.9876], ["Al", 0.1753, 0.2803, 0.5926], ["Al", 0.0139, 0.992, 0.0478], ["Al", 0.0428, 0.4933, 0.4877], ["O", 0.6999, 0.5048, 0.6398], ["Al", 0.5766, 0.4302, 0.714], ["O", 0.8332, 0.482, 0.0743], ["O", 0.2173, 0.7573, 0.4798], ["Al", 0.7958, 0.4061, 0.3694], ["O", 0.966, 0.5719, 0.8882], ["O", 0.7206, 0.9214, 0.8698], ["Ba", 0.3368, 0.158, 0.3235], ["Al", 0.4313, 0.68, 0.7464], ["Al", 0.0845, 0.8659, 0.807], ["O", 0.7489, 0.71, 0.0753], ["O", 0.9258, 0.1867, 0.5546], ["Al", 0.2313, 0.6308, 0.921], ["O", 0.5344, 0.7272, 0.2229], ["O", 0.8942, 0.4706, 0.4864]]}, "run_times": ["r²SCAN and HSE06 on the channel's crystal in our DFT code (8 atoms): 64 s on 16 vCPUs (AMD EPYC).", "melt and quench of the insulator on the channel with PET-MAD, 10 runs (279 atoms): 726 to 1,341 s each on 16 vCPUs (AMD EPYC, Intel Xeon).", "r²SCAN relaxation of the stack in our DFT code, 10 runs (279 atoms): 305 to 734 s each on 16 vCPUs (AMD EPYC, Intel Xeon).", "melt, quench and vibrations of the glass with PET-MAD, on its energy's gradient, 6 runs (120 atoms): 2,258 to 3,999 s each on 4 vCPUs (AMD EPYC, Intel Xeon).", "r²SCAN relaxation of the glass in our DFT code, 6 runs (120 atoms): 71 to 182 s each on 16 vCPUs (AMD EPYC, Intel Xeon).", "levels of the glass in our DFT code, once with HSE06 and twice with dielectric-dependent PBE0, 6 runs (120 atoms): 143 to 210 s each on 16 vCPUs (AMD EPYC)."]}